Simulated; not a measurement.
{"step": "cyclo[C(CH3)CH(O)CHCCH]* + O* → cyclo[C(CH3)CCCHCH(O)]* + OH*", "face": "Ir(100)", "about": "Part of a network of reactions for the thermal atomic layer deposition of Ir on itself. The slab was cut from the crystal at rev-vdW-DF2's lattice (a = 3.859 Å), and is 7.7 Å thick, with its lowest 60% of atoms held. In rev-vdW-DF2 its surface energy is 22% above that of the lowest face that was tried, (111). In rev-vdW-DF2's tests of this slab with Cl, CO and an adatom, a finer k-mesh than the energies' moved an energy of adsorption by up to 0.009 eV (0.5%), a wider cell (where the site was the same) by 0.02 eV (0.9%), and more held layers by 0.06 eV (3.3%), where the percentages are of those energies' mean size. This face is as it was cut. A real clean Ir(100) takes on a denser, nearly hexagonal top layer, which many adsorbates undo, and which wasn't calculated.", "method": "Plane-wave PAW DFT in our DFT code. rev-vdW-DF2 made the structures and vibrations, from starts that learned potentials proposed, and r²SCAN+rVV10, optB88-vdW and RPBE are single points on those structures. optB88-vdW is close kin to rev-vdW-DF2, so their agreement shows little, and RPBE has no dispersion, so it binds large fragments too weakly. A star marks what is adsorbed. Each fragment is alone in its cell on a clean face, where a film that grows is crowded and rough. Energies are electronic, with no zero-point energy unless they say so. The slab is Ir80, with its lowest 48 atoms held, in a cell of 1.19 nm² by 25 Å, with a dipole correction. Its k-mesh is 2×2 shifted for structures and 3×3 shifted for energies, which are extrapolated from a Gaussian smearing of 0.2 eV. Each energy had a search for lower electronic states. rev-vdW-DF2's also tested for a magnet, and the other methods have spin only where it found one. Wavenumbers are with the slab held still, so by the reduced mass the stretch of a bond to one of its atoms is too low, by up to about half where that atom is much the lighter. Reactants and products are each at their lowest found, and apart, from runs that aren't among those timed here. Atoms count as bonded within 1.22 times the sum of their covalent radii plus 0.1 Å, and hollows of different stacking aren't told apart.", "search": "The learned potential PET-MAD began 18 scans and 40 guesses with the bonds half made, and refined the lowest, which it also tried at 24 other places. Another learned potential climbed from 32 copies of the lowest tops. DFT tried 1 of the lowest paths, and a lower one may exist. Moves between sites and conformers are taken to be faster than the step. One calculator jumped between all these structures, which is the likely cause of any warning on its trajectory's energy.", "known_errors": ["Against 15 barriers of small molecules on Ru, Rh, Ir and NiAl, derived from measurements (three are those of functionals that match molecular beams, one of them RPBE), the mean absolute error was 0.41 eV (46% of the mean size) in rev-vdW-DF2, 0.50 (55%) in r²SCAN+rVV10, 0.35 (39%) in optB88-vdW and 0.16 (18%) in RPBE. On average rev-vdW-DF2 put the 7 from the gas 0.56 eV (77%) too low, the 5 splittings on the surface 0.29 eV (31%) too low and the 3 recombinations 0.28 eV (22%) too high. In rev-vdW-DF2, 29 differences between them of over 0.2 eV (0.87 on average) were 58% off, and 86% had the right sign. So rev-vdW-DF2 missed our pass mark (0.2 eV and 25%, with differences under 50% off and 85% right in sign). RPBE met it. Trends between faces are barely tested. No measured case had a halogen, a precursor or a large ligand, or was on Mo or a silicide.", "A random 162 steps were searched again on PET-MAD alone, about three times as hard and from another seed. In rev-vdW-DF2 its top was over 0.1 eV lower (about 14% of a typical barrier) in 24, and that much higher in 11. Only 10 of the lower ones were converged saddles that lead to the products, and those were at most 0.5 eV lower.", "As a test of the program alone, VASP made r²SCAN+rVV10 single points on the same structures for 1099 steps of smaller fragments without spin. Its barriers differed from our DFT code's by a mean 0.004 eV (0.6% of their mean size), and by at most 0.03."], "outcome": "The top is a saddle that was converged on DFT's forces, with a negative curvature along its mode. DFT relaxations from its two sides gave the structures before and after it. Those could stop at 0.05 eV/Å, so either may be a shelf and no true minimum.", "top_above_the_reactants_eV": {"rev-vdW-DF2": 1.32, "r²SCAN+rVV10": 1.39, "optB88-vdW": 1.4, "RPBE": 1.47, "range": "0.15 eV, 11% of their mean size (0.08 eV without RPBE)"}, "reaction_energy_eV": {"rev-vdW-DF2": -0.12, "r²SCAN+rVV10": -0.17, "optB88-vdW": -0.09, "RPBE": -0.12, "range": "0.08 eV, 64% of their mean size (0.08 eV without RPBE)", "signs": "agree"}, "rates": {"about": "By transition-state theory, at kT/h over the highest in free energy of the top and the two sides, with no tunnelling, diffusion or count of equivalent paths. Where two fragments meet, a constant is per site, and is to be multiplied by both coverages. The adsorbate's atoms vibrate harmonically on a rigid slab, with imaginary modes and those under 50 cm⁻¹ raised to that, which understates the entropy of what is loosely bound.", "°C": [200, 300, 400], "forward": {"rev-vdW-DF2_zero_point_change_to_the_top_eV": -0.13, "rev-vdW-DF2_prefactor_over_the_top_at_300_°C_per_s": "5.4e+12", "log10_rate_constant_per_s": {"rev-vdW-DF2": [0.0, 2.3, 3.9], "r²SCAN+rVV10": [-0.7, 1.7, 3.4], "optB88-vdW": [-0.8, 1.6, 3.3], "RPBE": [-1.5, 1.0, 2.8], "range": [1.5, 1.3, 1.1], "range_without_RPBE": [0.8, 0.7, 0.6]}}, "backward": {"rev-vdW-DF2_zero_point_change_to_the_top_eV": -0.15, "rev-vdW-DF2_prefactor_over_the_top_at_300_°C_per_s": "4.8e+12", "log10_rate_constant_per_s": {"rev-vdW-DF2": [-1.1, 1.4, 3.1], "r²SCAN+rVV10": [-2.3, 0.4, 2.2], "optB88-vdW": [-1.6, 1.0, 2.7], "RPBE": [-2.7, 0.0, 1.9], "range": [1.6, 1.4, 1.2], "range_without_RPBE": [1.2, 1.0, 0.9]}}}, "in_rev-vdW-DF2": {"apart": {"cyclo[C(CH3)CH(O)CHCCH]*": "C to 1 Ir (×2); C to 2 Ir (×2); O to 2 Ir", "O*": "O to 2 Ir", "cyclo[C(CH3)CCCHCH(O)]*": "C to 1 Ir (×2); C to 2 Ir (×2); O to 2 Ir", "OH*": "O to 2 Ir"}, "along_the_path": {"before": {"eV_against_the_top_on_the_structures_mesh": -1.27, "parting_C6–H7_Å": 1.11, "forming_H7–O14_Å": 3.07, "bonded": "C to 1 Ir (×2); C to 2 Ir (×2); O to 2 Ir (×2)"}, "top": {"eV_against_the_top_on_the_structures_mesh": 0.0, "parting_C6–H7_Å": 1.4, "forming_H7–O14_Å": 1.4, "bonded": "C to 1 Ir (×2); C to 2 Ir (×2); O to 2 Ir (×2)"}, "after": {"eV_against_the_top_on_the_structures_mesh": -1.12, "parting_C6–H7_Å": 2.61, "forming_H7–O14_Å": 0.98, "bonded": "C to 1 Ir (×2); C to 2 Ir (×2); O to 2 Ir (×2)"}}, "at_the_top": {"bonds_to_the_slab_Å": {"C5–Ir(s)": [2.13], "C6–Ir(s)": [2.11, 2.3], "C8–Ir(s)": [2.08, 2.25], "C9–Ir(s)": [2.08], "O13–Ir(s)": [2.13, 2.26], "O14–Ir(s)": [2.0, 2.06]}, "own_bonds_Å": {"C1–C5": 1.51, "C5–C6": 1.49, "C6–H7": 1.4, "C6–C8": 1.51, "C8–C9": 1.48, "C5–C11": 1.54, "C9–C11": 1.53, "C11–O13": 1.49}, "bader_charge_e": -1.46, "bader_charges_e": {"C1": 0.03, "C5": -0.07, "C6": -0.39, "C8": -0.19, "C9": -0.1, "C11": 0.42, "O13": -0.88, "O14": -0.86}, "work_function_eV": {"clean": 5.81, "with_it": 5.11}, "d_band_centre_of_the_bonded_atoms_when_clean_eV": -2.02, "largest_move_of_a_slab_atom_Å": 0.17, "wavenumbers_cm-1": "1617i 146 161 202 214 243 297 342 361 369 396 430 450 511 523 563 589 657 750 774 812 861 881 920 971 1006 1047 1092 1135 1172 1218 1244 1266 1304 1356 1421 1424 2915 2924 2982 3065 3072", "structure_Å": "C1 0.00 0.00 3.02; H2 0.13 1.09 2.92; H3 0.96 -0.49 2.83; H4 -0.29 -0.21 4.06; C5 -1.12 -0.46 2.12; C6 -1.37 -1.84 1.62; H7 -0.05 -2.32 1.66; C8 -2.86 -2.00 1.51; C9 -3.50 -0.78 2.02; H10 -4.44 -0.81 2.58; C11 -2.44 0.26 2.40; H12 -2.52 0.55 3.46; O13 -2.48 1.57 1.70; O14 1.32 -2.12 1.47; Ir(s) -0.99 -0.55 -0.01; Ir(s) -0.99 -3.48 0.05; Ir(s) -3.79 -0.65 -0.04; Ir(s) -3.68 -3.36 0.16; Ir(s) -3.79 2.03 0.08; Ir(s) -0.99 2.08 0.07; Ir(s) 1.71 -0.66 0.07; Ir(s) 1.73 -3.49 0.07"}}, "run_times": ["a search for a fragment's poses with the learned potential PET-MAD (93 atoms): 910 s on 16 vCPUs (Intel Xeon).", "a search for a step's saddles with the learned potential PET-MAD (94 atoms): 1,500 s on 16 vCPUs (AMD EPYC).", "rev-vdW-DF2 search for a saddle and its ends in our DFT code, with the learned potential PET-MAD choosing the steps (94 atoms): 1,133 s on 16 vCPUs (Intel Xeon).", "rev-vdW-DF2 relaxation of a slab in our DFT code (80 atoms): 58 s on 16 vCPUs (Intel Xeon).", "rev-vdW-DF2 single point on a slab in our DFT code, with a search for lower electronic states, 3 runs (80 to 94 atoms): 29 to 831 s each on 16 vCPUs (AMD EPYC, Intel Xeon).", "r²SCAN+rVV10 single point on a slab in our DFT code, with a search for lower electronic states, 2 runs (80 to 94 atoms): 193 to 280 s each on 16 vCPUs (AMD EPYC).", "optB88-vdW single point on a slab in our DFT code, with a search for lower electronic states, 2 runs (80 to 94 atoms): 49 to 119 s each on 16 vCPUs (AMD EPYC, Intel Xeon).", "RPBE single point on a slab in our DFT code, with a search for lower electronic states, 2 runs (80 to 94 atoms): 56 to 126 s each on 16 vCPUs (AMD EPYC, Intel Xeon).", "searches for saddles and their ends with a learned potential, and not DFT (94 atoms): 10 s on one shared H100.", "rev-vdW-DF2 force constants of an adsorbate by finite differences in our DFT code, 3 runs (94 atoms): 448 to 710 s each on 16 vCPUs (AMD EPYC)."]}